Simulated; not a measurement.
{"formula": "Ba8Cu8O19", "space_group": "P1", "property": "relaxed structure and formation energy", "method": {"name": "r²SCAN", "program": "dft", "known_error": "On oxides and halides in our tests, it missed measured formation enthalpies by 0.07 eV per atom and volumes by 1% on average. Its competing phases and elements may have used any of our builds. Put on one zero, their energies agreed within 0.13 meV per atom in nine of ten, but about one magnetic run in fifty ended in another state."}, "notes": ["A learned potential took the relaxation's first steps, and DFT finished it. No distortion of lower symmetry was looked for, except any that an order of spins or orbitals brings, so the crystal may be unstable against one.", "The hull is built from a list of measured and predicted phases of these elements, in the same method. Most of those were relaxed by a learned potential and then loosely by DFT, which in a few left the potential's cell as it was.", "In our tests the cohesive energies of 22 transition metals missed by 0.4 eV per atom on average, and a compound carries its elements' errors in proportion.", "The states at the Fermi level are averaged over about 0.1 eV.", "A label such as Ba1 counts that element's sites, in the structure's order.", "The formation energy is relative to bcc Ba, fcc Cu and O₂ molecules.", "Our list of phases has no other structure of this formula, so none was compared.", "The relaxed crystal is itself among the listed phases, one from the Materials Project.", "Without a U, r²SCAN can turn an insulating oxide or halide with moments into a metal.", "r²SCAN can give a metal moments that are too large, or that the real one lacks, and can choose the wrong order."], "caution": "Some of these results are doubtful; see the notes after them.", "values": {"formation_energy_eV_per_atom": -1.758, "energy_above_hull_meV_per_atom": 39, "cohesive_energy_eV_per_atom": 4.66, "band_gap_eV": 0.0, "states_at_fermi_level_per_eV_per_atom": 0.16, "unenhanced_sommerfeld_coefficient_mJ_per_K2_per_mol_of_atoms": 0.38, "density_g_per_cm3": 6.16, "volume_Å3_per_atom": 14.72, "magnetic_order": "ferromagnetic", "kind_of_order_is_decided_in_this_method": false, "net_moment_μB_per_formula_unit": 1.97, "dimensions_of_bonding": 3, "is_polar": true, "nearest_neighbours_Å": {"Cu–O": 1.8, "Ba–O": 2.64}, "neighbours": {"Ba1": "8 O at 2.73 to 2.93 Å", "Ba2, Ba3 and Ba4": "10 O at 2.75 to 3.07 Å", "Ba5 and Ba7": "9 O at 2.64 to 2.89 Å", "Ba6": "10 O at 2.81 to 3.04 Å", "Ba8": "10 O at 2.77 to 3.31 Å and 2 Cu at 3.25 and 3.34 Å", "Cu1, Cu3 and Cu5": "5 O (4 at 1.81 to 1.95 and 1 at 2.18 to 2.20 Å) and 1 Cu at 2.50 to 2.54 Å", "Cu2, Cu4 and Cu8": "5 O at 1.81 to 2.15 Å and 1 Cu at 2.53 to 2.59 Å [CuO₅ square pyramid]", "Cu6": "4 O at 1.85 to 1.98 Å and 1 Cu at 2.59 Å [CuO₄, with angles of 88 to 151°]", "Cu7": "4 O at 1.80 to 1.90 Å and 1 Cu at 2.50 Å [CuO₄ square, angles 84 to 95°]", "O1, O3, O7, O9, O12, O16 and O18": "2 Cu at 1.84 to 1.95 Å (81 to 86° apart) and 4 Ba at 2.74 to 3.10 Å", "O2, O4, O11, O13 and O15": "2 Cu at 1.85 to 1.98 Å (157 to 173° apart) and 4 Ba at 2.73 to 3.04 Å", "O5, O6, O8, O14, O17 and O19": "2 Cu (1 at 1.80 to 1.83 and 1 at 2.10 to 2.20 Å) (171 to 179° apart) and 4 Ba at 2.64 to 2.90 Å", "O10": "2 Cu at 1.85 and 1.94 Å (86° apart) and 4 Ba at 2.79 to 3.31 Å"}, "shortest_distances_of_other_pairs_Å": {"Ba–Cu": 3.15, "Ba–Ba": 3.81}, "lowest_mixture_of_other_formulas": [{"formula": "Ba2Cu3O6", "space_group": "P2/m", "share_of_atoms": 0.629, "formation_energy_eV_per_atom": -1.609, "structure_is_from": "Alexandria"}, {"formula": "Ba4Cu2O7", "space_group": "P2_1/c", "share_of_atoms": 0.371, "formation_energy_eV_per_atom": -2.115, "structure_is_by_analogy": true}], "energy_above_that_mixture_meV_per_atom": 39}, "structure": {"cell": {"a": 5.677, "b": 9.278, "c": 9.787, "alpha": 91.56, "beta": 90.57, "gamma": 89.69}, "sites": [["Ba", "1a", 0, 0, 0], ["Ba", "1a", 0.0041, 0.7543, 0.6543], ["Ba", "1a", 0.0168, 0.2515, 0.3243], ["Ba", "1a", 0.5024, 0.5012, 0.4992], ["Ba", "1a", 0.5058, 0.7376, 0.1639], ["Ba", "1a", 0.5005, 0.0076, 0.4918], ["Ba", "1a", 0.518, 0.2732, 0.8169], ["Ba", "1a", 1.0043, 0.5013, 0.997], ["Cu", "1a", 0.0056, 0.8852, 0.314], ["Cu", "1a", 0.0203, 0.3952, 0.6521], ["Cu", "1a", 0.0195, 0.1229, 0.6593], ["Cu", "1a", 0.5045, 0.6278, 0.8188], ["Cu", "1a", 0.5234, 0.3821, 0.15], ["Cu", "1a", 0.5118, 0.9048, 0.7955], ["Cu", "1a", 0.5255, 0.1129, 0.1534], ["Cu", "1a", 1.0075, 0.6111, 0.3153], ["O", "1a", 0.2052, 0.753, 0.3941], ["O", "1a", 0.2516, 0.5087, 0.7465], ["O", "1a", 0.2473, 0.2521, 0.5838], ["O", "1a", 0.2488, 0.0206, 0.7641], ["O", "1a", 0.2886, 0.4785, 0.2384], ["O", "1a", 0.2926, 0.0097, 0.225], ["O", "1a", 0.3094, 0.2398, 0.0816], ["O", "1a", 0.4986, 0.5267, 0.9765], ["O", "1a", 0.4949, 0.7504, 0.66], ["O", "1a", 0.6863, 0.7828, 0.9046], ["O", "1a", 0.7539, 0.4949, 0.2463], ["O", "1a", 0.7491, 0.2403, 0.0793], ["O", "1a", 0.75, -0.0015, 0.2412], ["O", "1a", 0.7883, 0.4974, 0.7399], ["O", "1a", 0.7813, 0.0273, 0.7454], ["O", "1a", 0.8011, 0.2533, 0.5877], ["O", "1a", 0.9988, 0.5196, 0.4762], ["O", "1a", 0.9975, 0.7456, 0.1656], ["O", "1a", 0.997, 0.9868, 0.4741]], "relaxed_in": "r²SCAN", "before_relaxation": {"source": "a calculated one from the Materials Project", "space_group": "P1", "cell": {"a": 5.755, "b": 9.405, "c": 9.911, "alpha": 91.26, "beta": 90.55, "gamma": 90.06}, "sites": [["Ba", "1a", 0, 0, 0], ["Ba", "1a", 0.0013, 0.7482, 0.6504], ["Ba", "1a", 0.0083, 0.2503, 0.3232], ["Ba", "1a", 0.49, 0.4987, 0.4968], ["Ba", "1a", 0.4963, 0.7365, 0.1608], ["Ba", "1a", 0.4985, 0.0038, 0.4912], ["Ba", "1a", 0.5061, 0.2659, 0.8179], ["Ba", "1a", 0.9847, 0.5051, 0.9945], ["Cu", "1a", 0.0024, 0.8841, 0.3123], ["Cu", "1a", 0.0095, 0.3864, 0.6509], ["Cu", "1a", 0.022, 0.114, 0.6591], ["Cu", "1a", 0.4953, 0.6213, 0.8133], ["Cu", "1a", 0.5085, 0.3823, 0.1467], ["Cu", "1a", 0.5199, 0.8957, 0.7915], ["Cu", "1a", 0.5236, 0.1128, 0.1546], ["Cu", "1a", 0.9967, 0.6094, 0.3122], ["O", "1a", 0.1981, 0.7489, 0.3917], ["O", "1a", 0.231, 0.5069, 0.7484], ["O", "1a", 0.244, 0.251, 0.5833], ["O", "1a", 0.2575, 0.0116, 0.7607], ["O", "1a", 0.2702, 0.4759, 0.2332], ["O", "1a", 0.2971, 0.0049, 0.2292], ["O", "1a", 0.2991, 0.2343, 0.0839], ["O", "1a", 0.4771, 0.5247, 0.9739], ["O", "1a", 0.495, 0.7404, 0.651], ["O", "1a", 0.6881, 0.7678, 0.8987], ["O", "1a", 0.731, 0.4998, 0.2477], ["O", "1a", 0.7406, 0.2451, 0.078], ["O", "1a", 0.7576, 0.0017, 0.2354], ["O", "1a", 0.7725, 0.4842, 0.7363], ["O", "1a", 0.7877, 0.0189, 0.7521], ["O", "1a", 0.7973, 0.2435, 0.5904], ["O", "1a", 0.9871, 0.5154, 0.4728], ["O", "1a", 0.9888, 0.7458, 0.1627], ["O", "1a", 0.9954, 0.9835, 0.4736]]}}, "notes_on_the_results": {"notes": ["Another state ties with parallel spins, which are shown by convention.", "Through its 8 to 10 O, each Ba shares faces with 3 to 6 Ba and 1 to 4 Cu, edges with 0 to 5 Ba and 2 to 6 Cu, and corners with 4 to 10 Ba and 0 to 5 Cu. Through its 4 to 5 O, each Cu shares faces with 0 to 4 Ba, edges with 3 to 7 Ba and 1 Cu, and corners with 2 to 4 Ba and 2 to 3 Cu (Cu–O–Cu 157 to 179°).", "The magnetic order is undecided, since the lowest states are too close to rank with confidence."]}, "run_times": {"relaxation_and_ground_state": ["The learned potential PET-MAD, first guess at the structure, which DFT may not use (35 atoms): 25 s on 4 vCPUs (AMD EPYC).", "r²SCAN single point (35 atoms, 24 k-points, spin-polarised): 2.8 min on 4 vCPUs (Intel Xeon Platinum 8488C).", "r²SCAN single point, 26 runs: from 27 s (35 atoms, 54 k-points, light settings) to 5.3 min (70 atoms, 96 k-points, spin-polarised) on 16 vCPUs (AMD EPYC), summing to 46 min.", "r²SCAN single point (35 atoms, 192 k-points): 6 s on one H100 GPU.", "r²SCAN relaxation, 2 runs (35 atoms, 80 k-points): 81 s (8 steps) and 2.9 min (spin-polarised, 7 steps) on 16 vCPUs (AMD EPYC).", "r²SCAN single point with band energies, 3 runs (35 atoms, 192 k-points, spin-polarised): from 4.6 min (bands at 45 k-points) to 7.8 min (bands at 249 k-points) on 16 vCPUs (AMD EPYC), summing to 18 min.", "Together these used 19 vCPU-hours and 6 s of an H100."]}}